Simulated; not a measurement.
{"material": "amorphous SiO₂/largely crystalline HfO₂ with an oxide layer of 50% Li and 50% Sr", "family": "dipole layers between amorphous silica and largely crystalline hafnia", "design": {"dopant": "Sr", "codopant": "Li", "share": 50}, "added_cations_1e14_per_cm2": {"Li": 3.63, "Sr": 3.63}, "method": "Learned potentials made this structure. NEP89 quenched the two films, and PET-MAD relaxed them, and then, with every mass set to 25 u, melted the middle of the stack at 5000 K, held it at 3200 K for 4.5 ps, cooled it to 1400 K in 9 ps and then to 100 K, and relaxed it. r²SCAN at 500 eV (PAW, Γ point, dipole correction) then relaxed it for up to 12 steps, towards 0.12 eV/Å. Atoms tagged 0 stayed where the potentials put them, and those tagged 2 moved as one body. The undoped stacks' and crystalline oxides' values were calculated beforehand in the DFT code, with the same PAW files. A threshold shift is the vacuum step of a blank, which is the same stack with a layer of HfO₂, less this stack's.", "check_against_measurements": "This method missed its check: for six elements, differences between mean shifts were 0.32 V off, where 0.25 was allowed and predicting no change gives 0.44. That supports a large change's direction, and not its size. The other quantities are unchecked. No measured shift was compared for Li. Measured with Sr alone, in other stacks: the most negative of five caps of unknown dose (Kirsch et al., Applied Physics Letters, 2008), whose shifts were 0.25 to 0.6 V in size (Sivasubramani et al., VLSI Symposium 2007).", "limits": "There is no silicon channel, gate metal or fixed charge, and the layer was put at the interface by hand. The potentials have no explicit long-range electrostatics. PET-MAD's energies favour large dipoles more than r²SCAN's do, so it probably exaggerates differences between layers. The slab's free faces can set its gap. The melt's height is fixed by an assumed volume for each oxide, which the added thickness mostly repeats.", "note": "This is one small glass. Its step scatters from glass to glass by 0.6 to 1.2 V, depending on the layer, so only the mean of many is a prediction. A state's shares are as the DFT code divides it among the atoms, and another division would give other shares.", "zero_of_the_shifts": "The blank only adds HfO₂ to HfO₂, which should shift nothing, yet its vacuum step lies 0.26 ± 0.05 V from that of the stack with no layer, for an unknown cause. So the zero of these shifts is unsure by about that much, and those from the blank were mostly more negative than the measured ones.", "threshold_shift_of_all_cells_V": {"mean": -0.884, "standard_error": 0.082, "cells": 128, "mean_from_the_stack_with_no_layer": -0.619}, "r2SCAN": {"vacuum_step_hafnia_less_silica_eV": -0.728, "slab_gap_eV": 4.243, "highest_filled_state_shares": {"Si": 0.0, "O": 0.95, "Hf": 0.04, "Li": 0.0, "Sr": 0.0}, "lowest_empty_state_shares": {"Si": 0.0, "O": 0.41, "Hf": 0.59, "Li": 0.0, "Sr": 0.0}, "threshold_shift_V": -0.665, "largest_force_left_eV_per_angstrom": 0.073, "dopants": {"Li": {"effective_coordination_number": 3.14, "oxygen_bond_angstrom": 2.003, "share_of_its_oxygens_on_Si": 0.92, "share_of_its_oxygens_on_Hf": 0.25}, "Sr": {"effective_coordination_number": 5.26, "oxygen_bond_angstrom": 2.602, "share_of_its_oxygens_on_Si": 0.55, "share_of_its_oxygens_on_Hf": 0.6}}, "Si_O_Si_bridges": 40, "oxygens_on_one_Si": 16, "O_O_bonds": 0}, "structure_from_the_learned_potentials": {"cell_angstrom": [10.5, 10.5, 28.0], "elements": "Si O O O O O O O O O Si Si O Si O O O O O Si O O Si Si Si O O Si O O O O O Si Si Si Si O O O Si O Si O O Si O Si O O O O O O O Si Si O O Si O Si Si O O Si O O O O O Si Hf Hf O Hf Hf O O O Hf O Hf O O O O O O O O O O O Hf Hf O O O O O O O O O O O Hf O O O Hf O Hf Hf O Hf O O Hf O Hf Hf O O Hf O O Hf O O Hf Hf O Hf O O O Hf O Hf O O Hf Li Sr O Li Sr O Li Sr Sr O O Li O O", "tags": "01001000000011111010000110011010001111010101011010101011001001100001111011121212221222222221112211222112122112121211121212221112211121211112122111111111111111", "positions_angstrom": [[1.001, 0.464, 6.145], [0.82, 9.185, 9.716], [0.733, 9.462, 5.519], [10.414, 1.648, 5.804], [4.762, 2.178, 9.77], [9.079, 9.995, 8.483], [3.467, 5.588, 7.358], [7.79, 6.24, 5.157], [2.524, 7.428, 5.532], [0.857, 7.606, 7.47], [3.625, 1.691, 6.609], [9.263, 5.832, 5.74], [8.175, 2.07, 12.718], [4.95, 3.836, 12.827], [0.444, 3.326, 11.681], [4.602, 5.329, 13.218], [5.572, 8.671, 11.97], [1.061, 4.887, 7.707], [10.315, 1.075, 10.138], [0.24, 6.236, 8.1], [2.949, 3.075, 7.096], [9.174, 3.035, 7.837], [0.988, 7.881, 5.868], [6.586, 7.836, 10.987], [3.418, 2.857, 10.412], [4.939, 6.402, 5.209], [7.831, 2.153, 5.779], [0.806, 1.869, 11.191], [0.238, 6.544, 9.695], [4.55, 7.909, 7.289], [6.228, 3.598, 11.775], [6.599, 3.22, 7.837], [0.977, 0.293, 7.751], [2.572, 4.368, 7.97], [7.118, 2.188, 11.54], [0.051, 10.421, 9.027], [1.04, 7.798, 10.495], [7.552, 9.006, 10.338], [10.41, 6.859, 5.148], [6.182, 0.823, 11.702], [3.802, 6.824, 6.324], [7.704, 2.257, 10.028], [9.294, 2.764, 6.213], [8.064, 4.745, 9.606], [5.089, 1.95, 5.941], [5.005, 10.203, 11.755], [3.0, 4.155, 9.51], [7.906, 3.385, 8.814], [3.644, 3.285, 11.952], [3.947, 0.714, 7.842], [5.377, 0.58, 16.931], [9.305, 6.053, 7.364], [2.227, 1.79, 10.361], [6.349, 5.993, 7.319], [5.225, 2.834, 14.073], [7.578, 2.508, 17.482], [7.565, 9.588, 8.813], [6.233, 4.165, 5.382], [0.116, 7.939, 11.846], [6.339, 5.727, 5.713], [6.504, 0.295, 8.587], [4.989, 0.721, 9.068], [0.789, 7.64, 13.333], [2.498, 0.951, 5.697], [7.126, 8.416, 7.794], [6.422, 2.822, 6.25], [9.533, 4.225, 5.488], [7.328, 6.626, 11.641], [5.64, 7.296, 9.653], [3.835, 0.055, 12.755], [4.495, 10.094, 10.154], [5.906, 7.376, 8.024], [1.776, 2.8, 18.67], [10.132, 4.808, 17.483], [7.153, 6.88, 18.977], [8.736, 7.038, 22.424], [5.428, 7.762, 18.552], [1.733, 8.292, 20.839], [3.656, 9.954, 19.211], [1.736, 0.318, 21.034], [3.485, 9.704, 21.323], [5.235, 8.292, 20.841], [10.379, 0.194, 16.915], [10.489, 5.888, 22.847], [3.485, 3.081, 22.794], [8.736, 5.566, 21.038], [10.486, 8.328, 22.796], [5.234, 3.042, 20.838], [6.982, 3.08, 22.794], [6.985, 8.331, 22.799], [3.487, 0.641, 22.848], [1.178, 6.095, 13.377], [3.041, 4.45, 19.088], [1.262, 0.862, 18.194], [3.486, 4.453, 21.323], [10.486, 9.703, 21.326], [1.36, 6.049, 16.524], [5.095, 5.988, 17.651], [10.486, 3.08, 22.792], [6.985, 0.641, 22.852], [1.736, 3.043, 20.838], [9.166, 5.852, 15.92], [0.234, 4.158, 19.255], [3.486, 5.89, 22.85], [0.345, 0.409, 15.064], [8.735, 8.292, 20.841], [5.238, 0.317, 21.034], [2.144, 0.157, 13.876], [6.571, 2.874, 16.239], [5.234, 5.567, 21.035], [2.546, 7.444, 10.79], [6.985, 9.703, 21.328], [0.977, 3.404, 16.916], [1.737, 7.038, 22.421], [5.113, 1.008, 18.879], [6.741, 2.121, 18.799], [7.043, 9.99, 16.477], [8.735, 0.316, 21.039], [3.172, 7.518, 18.374], [5.236, 1.788, 22.421], [7.281, 10.455, 14.678], [8.735, 1.789, 22.423], [5.235, 7.038, 22.424], [6.984, 5.892, 22.848], [3.735, 2.168, 18.086], [4.484, 2.393, 15.974], [6.812, 9.582, 19.047], [10.486, 0.641, 22.848], [1.737, 1.79, 22.421], [10.398, 9.406, 19.226], [8.505, 1.175, 17.098], [1.891, 9.06, 18.714], [6.984, 4.454, 21.323], [0.944, 0.838, 12.468], [10.487, 4.454, 21.322], [2.944, 1.555, 15.061], [8.404, 3.868, 17.656], [10.047, 8.076, 14.305], [8.651, 8.143, 18.821], [1.738, 5.568, 21.031], [10.386, 7.423, 16.166], [3.482, 8.332, 22.793], [8.735, 3.042, 20.839], [3.173, 5.592, 17.521], [3.795, 8.289, 9.776], [9.107, 10.32, 13.132], [1.998, 8.649, 13.713], [6.604, 5.176, 10.655], [6.726, 5.474, 16.023], [1.137, 8.983, 16.87], [3.381, 6.622, 12.42], [1.88, 4.061, 14.349], [9.476, 5.236, 11.536], [6.084, 8.276, 16.728], [9.982, 6.81, 18.218], [6.996, 1.866, 14.276], [8.956, 9.018, 16.895], [3.707, 4.22, 16.089]]}, "structure_after_r2SCAN": {"cell_angstrom": [10.5, 10.5, 28.0], "elements": "Si O O O O O O O O O Si Si O Si O O O O O Si O O Si Si Si O O Si O O O O O Si Si Si Si O O O Si O Si O O Si O Si O O O O O O O Si Si O O Si O Si Si O O Si O O O O O Si Hf Hf O Hf Hf O O O Hf O Hf O O O O O O O O O O O Hf Hf O O O O O O O O O O O Hf O O O Hf O Hf Hf O Hf O O Hf O Hf Hf O O Hf O O Hf O O Hf Hf O Hf O O O Hf O Hf O O Hf Li Sr O Li Sr O Li Sr Sr O O Li O O", "tags": "01001000000011111010000110011010001111010101011010101011001001100001111011121212221222222221112211222112122112121211121212221112211121211112122111111111111111", "positions_angstrom": [[1.001, 0.464, 6.145], [0.814, 9.179, 9.721], [0.733, 9.462, 5.519], [10.414, 1.648, 5.804], [4.738, 2.166, 9.772], [9.079, 9.995, 8.483], [3.467, 5.588, 7.358], [7.79, 6.24, 5.157], [2.524, 7.428, 5.532], [0.857, 7.606, 7.47], [3.625, 1.691, 6.609], [9.263, 5.832, 5.74], [8.166, 1.843, 12.704], [4.988, 3.723, 12.856], [0.418, 3.184, 11.85], [4.867, 5.219, 13.376], [5.575, 8.626, 11.942], [1.061, 4.887, 7.707], [10.321, 1.094, 10.092], [0.24, 6.236, 8.1], [2.949, 3.075, 7.096], [9.174, 3.035, 7.837], [0.988, 7.881, 5.868], [6.603, 7.81, 10.972], [3.407, 2.859, 10.419], [4.939, 6.402, 5.209], [7.831, 2.153, 5.779], [0.786, 1.77, 11.236], [0.232, 6.533, 9.687], [4.55, 7.909, 7.289], [6.282, 3.509, 11.818], [6.599, 3.22, 7.837], [0.977, 0.293, 7.751], [2.572, 4.368, 7.97], [7.126, 2.088, 11.531], [0.052, 10.411, 9.019], [1.064, 7.778, 10.467], [7.564, 8.995, 10.335], [10.41, 6.859, 5.148], [6.104, 0.78, 11.648], [3.802, 6.824, 6.324], [7.706, 2.239, 10.019], [9.294, 2.764, 6.213], [8.075, 4.734, 9.618], [5.089, 1.95, 5.941], [4.958, 10.132, 11.723], [2.955, 4.136, 9.509], [7.906, 3.385, 8.814], [3.661, 3.421, 11.91], [3.947, 0.714, 7.842], [5.187, 0.217, 16.747], [9.305, 6.053, 7.364], [2.233, 1.775, 10.453], [6.349, 5.993, 7.319], [5.107, 2.572, 13.978], [7.38, 2.111, 17.355], [7.565, 9.588, 8.813], [6.233, 4.165, 5.382], [0.161, 7.888, 11.826], [6.339, 5.727, 5.713], [6.504, 0.295, 8.587], [4.982, 0.708, 9.073], [0.814, 7.404, 13.276], [2.498, 0.951, 5.697], [7.126, 8.416, 7.794], [6.422, 2.822, 6.25], [9.533, 4.225, 5.488], [7.376, 6.618, 11.624], [5.657, 7.274, 9.647], [3.744, -0.09, 12.691], [4.475, 10.044, 10.113], [5.906, 7.376, 8.024], [1.57, 2.41, 18.487], [9.882, 4.392, 17.325], [6.895, 6.519, 18.837], [8.511, 6.617, 22.246], [5.192, 7.4, 18.365], [1.507, 7.871, 20.662], [3.451, 9.554, 19.029], [1.51, -0.104, 20.856], [3.26, 9.283, 21.145], [5.01, 7.871, 20.664], [10.17, -0.207, 16.781], [10.263, 5.467, 22.669], [3.26, 2.66, 22.616], [8.51, 5.144, 20.86], [10.26, 7.907, 22.618], [5.008, 2.62, 20.66], [6.756, 2.659, 22.616], [6.759, 7.909, 22.621], [3.261, 0.22, 22.67], [1.246, 5.869, 13.152], [2.844, 4.053, 18.907], [1.067, 0.454, 18.043], [3.26, 4.032, 21.145], [10.26, 9.282, 21.148], [1.128, 5.644, 16.351], [4.87, 5.64, 17.446], [10.26, 2.659, 22.614], [6.759, 0.22, 22.675], [1.51, 2.622, 20.66], [8.947, 5.426, 15.707], [0.05, 3.776, 19.078], [3.261, 5.469, 22.672], [0.194, 0.037, 14.941], [8.509, 7.871, 20.664], [5.012, -0.104, 20.856], [2.034, -0.11, 13.807], [6.404, 2.52, 16.11], [5.009, 5.146, 20.857], [2.566, 7.388, 10.734], [6.759, 9.282, 21.15], [0.731, 2.981, 16.743], [1.511, 6.616, 22.244], [4.908, 0.594, 18.711], [6.533, 1.7, 18.657], [6.837, 9.616, 16.272], [8.509, -0.105, 20.861], [2.947, 7.144, 18.218], [5.01, 1.367, 22.244], [7.128, 10.108, 14.486], [8.51, 1.367, 22.245], [5.009, 6.617, 22.246], [6.758, 5.47, 22.67], [3.539, 1.785, 17.92], [4.324, 2.09, 15.871], [6.57, 9.198, 18.854], [10.26, 0.22, 22.67], [1.511, 1.369, 22.243], [10.153, 9.02, 19.041], [8.289, 0.774, 16.934], [1.662, 8.69, 18.561], [6.758, 4.033, 21.145], [0.872, 0.62, 12.4], [10.261, 4.032, 21.144], [2.767, 1.298, 14.954], [8.222, 3.436, 17.605], [9.988, 7.694, 14.177], [8.396, 7.757, 18.65], [1.513, 5.147, 20.853], [10.145, 7.006, 16.037], [3.256, 7.91, 22.615], [8.509, 2.621, 20.661], [2.954, 5.237, 17.373], [3.823, 8.235, 9.77], [9.023, 10.036, 13.01], [2.01, 8.377, 13.75], [6.643, 5.123, 10.723], [6.356, 5.273, 15.619], [0.904, 8.57, 16.734], [3.282, 6.309, 12.482], [1.532, 3.698, 14.316], [9.535, 5.194, 11.534], [5.884, 7.898, 16.525], [9.699, 6.394, 18.047], [6.893, 1.572, 14.224], [8.724, 8.622, 16.714], [3.478, 3.884, 15.931]]}, "run_times": ["melt and quench of 2 cells with the learned potential PET-MAD, 64 runs (158 atoms): 2,682 to 5,552 s each on 4 vCPUs (AMD EPYC, Intel Xeon).", "r²SCAN relaxation, 128 runs (158 atoms): 75 to 1,528 s each on 16 vCPUs (AMD EPYC, Intel Xeon).", "HSE06 single point, 4 runs (158 atoms): 374 to 922 s each on 16 vCPUs (AMD EPYC, Intel Xeon)."]}